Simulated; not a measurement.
{"material": "amorphous ZrSiO₄", "defect": "interstitial Ag", "method": "These results are calculated by density functional theory, in the hybrid HSE06 unless a key names another functional. The film is modelled by 6 periodic cells, with no surface, which were chosen from 8 for a low energy, a wide gap and few dangling bonds. First the learned potential PET-MAD-S 1.6 quenched them from the melt at about 70 K/ps, with springs to keep hot anions from pairing. r²SCAN then aged each by keeping whichever of over 100 local disturbances lowered it, and r²SCAN+rVV10 relaxed it to zero stress. Plain r²SCAN then relaxed its atoms once more. Each site is a random hollow of a cell. The film only relaxes about the defect, and isn't melted or annealed with it, so an impurity that was there during growth may be bonded otherwise. The search can move the defect by a bond or more, and to another place at each charge. Our plane-wave PAW DFT code relaxed each charge at fixed volume and spin, first in r²SCAN (500 eV) from distorted starts and from the neighbouring charges' structures, and then in HSE06 (450 eV) from the best of those, and at some sites also from the bond that two holes make in the cell with nothing added, at Γ. Spin–orbit coupling and zero-point motion are left out. Charged cells have Kumagai and Oba's correction, and vertical levels that of Gake et al., both in our own code, with the film's dielectric constants from perturbation theory in r²SCAN, at Γ in one to three of its cells. A carrier that is trapped away from the defect gets a point charge of its own, even in a neutral cell. Where such a neutral has one pair and no spin, the defect's point charge is shifted by the dipole of the ions' moves. With a distant carrier the correction is rough, and can be off by more than the error stated below.", "known_error": "In our tests, mostly on vacancies, H and main-group guests in oxides and nitrides, a site's thermodynamic level in HSE06 moved by 0.05 eV in VASP at the same structures (root mean square), by 0.2 in a cell four times as large, and by 0.2 with 60% more starts, which moved a mean of six sites by 0.1. Most hardly moved, and a few by 1 eV or more. Those starts moved HSE06's vertical levels by 0.4 eV, and formation energies in both HSE06 and r²SCAN by 0.2, apart from two sites in Si₃N₄. Where we compared them, HSE06's gaps of such cells lay from about 1.5 eV under measured ones (SiO₂ and AlN) to about 1 over (Nb₂O₅), so whether a level near an edge is in a real film's gap isn't settled.", "check_against_measurements": "In HSE06, eleven vertical levels in amorphous oxides were 0.9 eV from measured absorption, photoemission and detrapping energies (root mean square), which misses our bar of 0.6, though an absorption also has the attraction that these leave out. The error in a change was 1.2 eV, against 2.1 for predicting none. HSE06's thermodynamic levels in two silicate glasses failed against redox potentials in melts: under 80% of pairs were in order, and changes were worse than predicting none. A melt compensates each charge and these cells don't, and the errors follow the defect's charge, by about 1 eV for each unit.", "definitions": "A level is the Fermi level at which two relaxed charges are equal in energy, whatever barrier lies between them. A vertical level keeps the atoms of its first charge, and has no attraction between electron and hole. Each method's edges are its own highest filled and lowest empty levels of the same cell with nothing added. They can be tail states, and they and the film's own traps can lie on the miscoordinated atoms that a fast quench leaves. U is the level at which a charge gains an electron less that at which it loses one. It is given only at sites where every carrier is on or beside the defect, and the spin on the Ag changes in both steps with no bond between anions made or broken, so its mean needn't be the difference of the mean levels. A carrier counts as spread if under about half of it lies in a sphere of 15 atoms' volume. So small a cell can't hold a shallow, hydrogen-like state. A state with no unpaired electron is spin-restricted. Each method has its own state of each charge, which is the lowest that it found before any correction, except that one with a spread carrier has to be 0.7 eV lower to count, and one with a carrier trapped elsewhere 0.5 eV. Charges that weren't tried can be lower, as the film itself can trap further carriers. A bond is any contact within 0.45 Å of the covalent radii's sum that no third atom bridges at over 80°. But two cations, or two anions, that have two N or O neighbours in common count as bonded only if they share a filled orbital near the gap. Formation energies have the Fermi level at the method's own valence edge, and exchange atoms with fcc Ag. They leave out what the glass itself gained, where undoing the defect shows a gain. If the Ag held all the change, its formal valence would be the charge. An atom's spin or share is that in its Voronoi cell. Where a state lists contacts between the film's cations, two that have an N or O neighbour in common appear only if they share a filled orbital near the gap. A real bond can be missing from that list.", "charges_tried": ["+3", "+2", "+1", "0", "−1"], "site": "4 of 6", "place_angstrom": [3.44, 4.35, 9.5], "the_host_cells_atoms_by_number_of_bonds_in_r2scan": {"O": {"2": 33, "3": 35, "4": 4}, "Si": {"4": 17, "5": 1}, "Zr": {"6": 12, "7": 6}}, "structure_before_relaxing_made_from_the_r2scan_host": {"lattice_angstrom": [[10.846, 0.21, 0.172], [0.213, 11.21, -0.001], [0.174, 0.002, 11.579]], "positions_angstrom": {"O1": [8.57, 2.97, 5.72], "O2": [5.64, 5.41, 5.76], "O3": [2.3, 5.78, 4.35], "O4": [2.47, 7.05, 11.01], "O5": [10.62, 5.9, 10.34], "O6": [0.46, 8.0, 5.78], "O7": [3.17, 10.49, 6.96], "O8": [10.67, 8.79, 9.89], "O9": [7.76, 0.84, 7.7], "O10": [6.37, 3.26, 7.26], "O11": [8.54, 9.72, 11.1], "O12": [6.51, 10.5, 3.13], "O13": [4.88, 1.15, 6.89], "O14": [5.99, 8.44, 1.15], "O15": [8.59, 6.03, 6.88], "O16": [7.96, 0.76, 4.34], "O17": [9.35, 3.87, 8.25], "O18": [7.89, 5.31, 4.38], "O19": [8.63, 9.18, 2.43], "O20": [5.11, 4.96, 3.17], "O21": [10.16, 7.31, 1.25], "O22": [7.58, 3.14, 3.2], "O23": [6.12, 10.3, 8.49], "O24": [3.49, 7.21, 6.15], "O25": [8.72, 9.7, 8.37], "O26": [3.63, 1.15, 0.22], "O27": [5.93, 10.76, 11.04], "O28": [5.2, 2.65, 4.39], "O29": [7.35, 4.81, 9.73], "O30": [5.32, 3.8, 11.09], "O31": [1.43, 4.14, 6.66], "O32": [4.11, 11.25, 4.72], "O33": [5.93, 7.72, 7.25], "O34": [2.47, 8.64, 8.59], "O35": [10.5, 1.64, 6.96], "O36": [5.76, 6.27, 11.53], "O37": [3.07, 11.15, 2.49], "O38": [9.95, 3.52, 11.6], "O39": [9.89, 1.64, 9.59], "O40": [2.86, 3.35, 3.25], "O41": [3.73, 10.82, 9.44], "O42": [1.37, 2.34, 8.55], "O43": [0.93, -0.23, 8.57], "O44": [7.2, 9.99, 6.17], "O45": [10.65, 5.83, 5.38], "O46": [9.45, 0.94, 0.59], "O47": [3.59, 8.78, 3.79], "O48": [9.92, 4.56, 2.79], "O49": [2.41, 6.13, 8.23], "O50": [8.32, 7.53, 9.67], "O51": [2.47, 1.77, 6.2], "O52": [6.78, 0.91, 1.2], "O53": [3.73, 3.32, 7.87], "O54": [5.7, 1.97, 9.26], "O55": [10.0, 10.4, 5.1], "O56": [10.48, 0.89, 3.0], "O57": [1.19, 0.58, 0.6], "O58": [5.08, 2.56, 1.94], "O59": [4.05, 6.93, 2.04], "O60": [4.88, 8.51, 9.91], "O61": [4.96, 5.71, 9.15], "O62": [3.18, 9.71, 0.42], "O63": [10.66, 6.79, 7.75], "O64": [10.86, 9.95, 1.33], "O65": [8.8, 7.97, 5.36], "O66": [7.84, 5.43, 1.69], "O67": [6.12, 7.45, 3.95], "O68": [1.23, 4.86, 1.47], "O69": [7.8, 2.2, 10.7], "O70": [1.63, 10.22, 4.55], "O71": [11.0, 8.53, 3.45], "O72": [11.0, 3.1, 4.73], "Si73": [10.66, 0.35, 1.49], "Si74": [2.9, 11.24, 0.87], "Si75": [9.88, 7.08, 6.23], "Si76": [3.12, 10.29, 3.84], "Si77": [0.23, 1.2, 8.3], "Si78": [0.4, 9.18, 4.62], "Si79": [2.58, 10.24, 8.44], "Si80": [9.07, 8.97, 9.78], "Si81": [10.16, 8.69, 2.05], "Si82": [5.18, 10.12, 9.76], "Si83": [7.49, 10.5, 7.68], "Si84": [3.55, 0.56, 6.19], "Si85": [9.39, 2.11, 11.12], "Si86": [8.33, 4.58, 2.99], "Si87": [2.26, 2.92, 7.33], "Si88": [5.08, 2.43, 7.86], "Si89": [4.44, 3.47, 3.1], "Si90": [5.85, 5.13, 10.37], "Zr91": [9.0, 5.82, 9.06], "Zr92": [6.68, 3.81, 5.23], "Zr93": [5.59, 1.87, 11.45], "Zr94": [1.73, 6.25, 6.35], "Zr95": [6.93, 6.95, 5.8], "Zr96": [4.05, 6.89, 4.14], "Zr97": [7.11, 10.05, 0.98], "Zr98": [1.15, 4.36, 3.39], "Zr99": [10.35, 5.33, 0.81], "Zr100": [8.01, 9.9, 4.4], "Zr101": [7.82, 2.53, 8.68], "Zr102": [4.26, 7.27, 8.21], "Zr103": [1.16, 7.15, 9.56], "Zr104": [3.88, 7.88, 0.24], "Zr105": [9.87, 1.35, 4.86], "Zr106": [10.11, 4.05, 6.37], "Zr107": [6.4, 1.32, 3.09], "Zr108": [6.13, 6.57, 1.91], "Ag109": [3.44, 4.35, 9.5]}}, "gap_in_hse06_ev": 5.34, "gap_in_r2scan_ev": 4.04, "levels": [{"charges": "+3/+2", "above_valence_edge_in_hse06_ev": 0.7, "below_conduction_edge_in_hse06_ev": 4.63, "above_valence_edge_in_r2scan_ev": -0.98, "notes_on_hse06": ["Here a carrier lies mainly on the film's atoms beyond the defect's first neighbours at charge +3, in a trap that the film has anyway or that the defect made."]}, {"charges": "+2/+1", "above_valence_edge_in_hse06_ev": 0.45, "below_conduction_edge_in_hse06_ev": 4.89, "above_valence_edge_in_r2scan_ev": -0.08}, {"charges": "+1/0", "above_valence_edge_in_hse06_ev": 4.58, "below_conduction_edge_in_hse06_ev": 0.75, "above_valence_edge_in_r2scan_ev": 3.62, "notes_on_hse06": ["Here a carrier lies mainly on the film's atoms beyond the defect's first neighbours at charge 0, in a trap that the film has anyway or that the defect made."]}, {"charges": "0/−1", "above_valence_edge_in_hse06_ev": 5.18, "below_conduction_edge_in_hse06_ev": 0.16, "above_valence_edge_in_r2scan_ev": 4.23, "notes_on_hse06": ["Here a carrier lies mainly on the film's atoms beyond the defect's first neighbours at charge 0 and −1, in a trap that the film has anyway or that the defect made."]}, {"charges": "+3/+1", "above_valence_edge_in_hse06_ev": 0.58, "below_conduction_edge_in_hse06_ev": 4.76, "above_valence_edge_in_r2scan_ev": -0.53, "notes_on_hse06": ["Here a carrier lies mainly on the film's atoms beyond the defect's first neighbours at charge +3, in a trap that the film has anyway or that the defect made."]}], "vertical_levels": [{"from_charge": "+2", "to_charge": "+1", "above_valence_edge_in_hse06_ev": 1.64, "below_conduction_edge_in_hse06_ev": 3.69}, {"from_charge": "+1", "to_charge": "+2", "above_valence_edge_in_hse06_ev": -0.52, "below_conduction_edge_in_hse06_ev": 5.86, "notes_on_hse06": ["Here it lies within the valence band."]}], "states_in_hse06": [{"charge": "+3", "unpaired_electrons": 0, "carriers": "some trapped elsewhere in the film", "lowest_of_the_charges_tried_at_fermi_levels": "below 0.58 eV", "formation_energy_in_r2scan_ev": -0.79, "correction_included_in_hse06_ev": 2.05, "bonds_of_the_added_Ag": "O at 2.18, O at 2.23 Å", "new_bonds_between_anions": ["O47–O59 at 1.45 Å"], "trapped_pairs": [{"what": "two holes, in a new bond", "mainly_on": [{"atom": "O47", "from_the_added_atom_angstrom": 5.9, "bonds": "O at 1.45, Si at 1.71, Zr at 2.28 Å"}, {"atom": "O59", "from_the_added_atom_angstrom": 4.5, "bonds": "O at 1.45, Zr at 2.23, Zr at 2.39, Zr at 2.73 Å"}]}], "other_minima": [{"uncorrected_energy_over_this_in_hse06_ev": 0.37, "unpaired_electrons": 2}, {"uncorrected_energy_over_this_in_hse06_ev": 1.05, "unpaired_electrons": 0, "carriers": "on or beside the defect"}], "unpaired_electrons_tried_in_either_method": [0, 2], "starts": {"HSE06": 4, "r²SCAN": 22}, "largest_force_ev_per_angstrom": 0.021, "relaxed_positions_of_atoms_that_moved_over_0.15_angstrom": {"O2": [5.54, 5.43, 5.6], "O3": [2.31, 5.61, 4.44], "O15": [8.46, 6.24, 7.06], "O17": [9.19, 3.91, 8.25], "O20": [4.88, 5.11, 2.93], "O28": [5.27, 2.77, 4.27], "O29": [7.27, 4.98, 10.02], "O30": [5.1, 3.76, 10.94], "O32": [4.11, 11.03, 4.72], "O33": [5.77, 7.69, 7.16], "O36": [5.43, 6.18, 11.8], "O40": [2.9, 3.28, 3.09], "O45": [10.56, 5.76, 5.58], "O47": [3.95, 8.66, 3.52], "O48": [9.97, 4.69, 2.85], "O50": [8.31, 7.56, 9.82], "O58": [5.22, 2.66, 1.82], "O59": [3.7, 7.63, 2.53], "O61": [4.9, 5.84, 9.26], "O66": [7.87, 5.58, 1.83], "O68": [1.23, 4.71, 1.39], "O70": [1.77, 9.83, 4.41], "O71": [10.89, 8.39, 3.43], "Si76": [3.17, 10.17, 3.72], "Si78": [0.38, 9.03, 4.58], "Si86": [8.39, 4.68, 3.1], "Si90": [5.72, 5.18, 10.48], "Zr91": [8.9, 5.84, 9.16], "Zr94": [1.63, 6.18, 6.43], "Zr96": [4.14, 6.58, 4.44], "Zr101": [7.85, 2.38, 8.63], "Zr106": [10.17, 3.93, 6.48], "Zr107": [6.52, 1.41, 3.01], "Ag109": [3.0, 4.02, 11.64]}}, {"charge": "+2", "unpaired_electrons": 1, "carriers": "on or beside the defect", "formation_energy_in_r2scan_ev": -1.77, "correction_included_in_hse06_ev": 1.23, "bonds_of_the_added_Ag": "O at 2.04, O at 2.13, O at 2.34 Å", "atoms_with_most_spin": [{"atom": "Ag109", "spin": 0.52}, {"atom": "O4", "spin": 0.17, "from_the_added_atom_angstrom": 2.3, "bonds": "Zr at 2.05, Zr at 2.11, Ag at 2.34 Å"}, {"atom": "O68", "spin": 0.14, "from_the_added_atom_angstrom": 2.0, "bonds": "Zr at 2.02, Ag at 2.04, Zr at 2.11 Å"}, {"atom": "O30", "spin": 0.1, "from_the_added_atom_angstrom": 2.1, "bonds": "Si at 1.65, Ag at 2.13, Zr at 2.24 Å"}], "other_minima": [{"uncorrected_energy_over_this_in_hse06_ev": 0.07, "unpaired_electrons": 1, "carriers": "some trapped elsewhere in the film"}, {"uncorrected_energy_over_this_in_hse06_ev": 3.13, "unpaired_electrons": 1, "carriers": "some trapped elsewhere in the film"}], "unpaired_electrons_tried_in_either_method": [1], "starts": {"HSE06": 5, "r²SCAN": 18}, "largest_force_ev_per_angstrom": 0.019, "relaxed_positions_of_atoms_that_moved_over_0.15_angstrom": {"O1": [8.7, 2.95, 5.62], "O2": [5.76, 5.3, 5.83], "O3": [2.18, 5.67, 4.26], "O4": [2.62, 6.74, 10.97], "O9": [7.87, 0.8, 7.83], "O10": [6.45, 3.13, 7.19], "O15": [8.43, 6.35, 7.08], "O24": [3.38, 7.13, 6.04], "O28": [5.3, 2.62, 4.24], "O30": [4.93, 3.86, 10.89], "O33": [5.74, 7.83, 7.06], "O38": [9.82, 3.6, 11.65], "O40": [2.99, 3.36, 2.91], "O45": [10.52, 5.79, 5.61], "O47": [3.48, 8.74, 3.66], "O48": [10.03, 4.65, 2.82], "O50": [8.32, 7.48, 9.89], "O58": [5.31, 2.69, 1.76], "O61": [4.97, 5.83, 9.06], "O66": [7.96, 5.53, 1.75], "O67": [5.99, 7.37, 3.9], "O68": [1.22, 4.73, 1.25], "O72": [11.16, 3.06, 4.68], "Si75": [9.78, 7.13, 6.34], "Si89": [4.59, 3.47, 2.98], "Zr96": [3.93, 6.89, 4.03], "Zr98": [1.23, 4.2, 3.29], "Zr99": [10.2, 5.41, 0.78], "Zr106": [10.25, 3.9, 6.41], "Zr107": [6.57, 1.37, 2.99], "Ag109": [3.11, 4.58, 11.73]}}, {"charge": "+1", "unpaired_electrons": 0, "carriers": "on or beside the defect", "lowest_of_the_charges_tried_at_fermi_levels": "above 0.58 eV and below 4.58 eV", "formation_energy_in_r2scan_ev": -1.85, "correction_included_in_hse06_ev": 0.44, "bonds_of_the_added_Ag": "O at 2.17, O at 2.20 Å", "unpaired_electrons_tried_in_either_method": [0, 2], "starts": {"HSE06": 1, "r²SCAN": 14}, "largest_force_ev_per_angstrom": 0.02, "relaxed_positions_of_atoms_that_moved_over_0.15_angstrom": {"O2": [5.75, 5.3, 5.85], "O3": [2.17, 5.72, 4.27], "O15": [8.44, 6.3, 7.04], "O30": [5.14, 3.78, 10.93], "O33": [5.77, 7.8, 7.11], "O40": [2.94, 3.3, 3.11], "O45": [10.53, 5.79, 5.57], "O50": [8.32, 7.51, 9.84], "O58": [5.22, 2.62, 1.84], "O67": [5.98, 7.37, 3.92], "O68": [1.22, 4.69, 1.32], "Zr96": [3.92, 6.9, 4.04], "Zr98": [1.21, 4.23, 3.31], "Zr106": [10.23, 3.92, 6.4], "Zr107": [6.53, 1.37, 3.01], "Ag109": [3.13, 4.29, 11.66]}}, {"charge": "0", "unpaired_electrons": 1, "carriers": "some trapped elsewhere in the film", "lowest_of_the_charges_tried_at_fermi_levels": "above 4.58 eV and below 5.18 eV", "formation_energy_in_r2scan_ev": 1.77, "correction_included_in_hse06_ev": 0.03, "bonds_of_the_added_Ag": "O at 2.20, O at 2.23 Å", "atoms_with_most_spin": [{"atom": "Zr108", "spin": 0.34, "from_the_added_atom_angstrom": 4.1, "bonds": "O at 2.05, O at 2.12, O at 2.14, O at 2.16, O at 2.19, O at 2.29 Å"}, {"atom": "Zr96", "spin": 0.33, "from_the_added_atom_angstrom": 4.7, "bonds": "O at 1.97, O at 2.12, O at 2.15, O at 2.19, O at 2.24, O at 2.38 Å"}], "unpaired_electrons_tried_in_either_method": [1], "starts": {"HSE06": 3, "r²SCAN": 14}, "largest_force_ev_per_angstrom": 0.026, "relaxed_positions_of_atoms_that_moved_over_0.15_angstrom": {"O59": [3.96, 6.8, 1.92], "Ag109": [3.19, 4.47, 11.77]}}, {"charge": "−1", "unpaired_electrons": 0, "carriers": "some trapped elsewhere in the film", "lowest_of_the_charges_tried_at_fermi_levels": "above 5.18 eV", "formation_energy_in_r2scan_ev": 6.0, "correction_included_in_hse06_ev": -0.07, "bonds_of_the_added_Ag": "O at 2.22, O at 2.27 Å", "trapped_pairs": [{"what": "a pair of electrons", "mainly_on": [{"atom": "Zr108", "share": 0.31, "from_the_added_atom_angstrom": 4.1, "bonds": "O at 2.07, O at 2.13, O at 2.21, O at 2.21, O at 2.24, O at 2.38 Å"}, {"atom": "Zr96", "share": 0.3, "from_the_added_atom_angstrom": 4.5, "bonds": "O at 2.00, O at 2.13, O at 2.22, O at 2.28, O at 2.34, O at 2.37, O at 2.74 Å"}]}], "other_minima": [{"uncorrected_energy_over_this_in_hse06_ev": 0.77, "unpaired_electrons": 0, "carriers": "on or beside the defect"}], "unpaired_electrons_tried_in_either_method": [0], "starts": {"HSE06": 3, "r²SCAN": 17}, "largest_force_ev_per_angstrom": 0.024, "relaxed_positions_of_atoms_that_moved_over_0.15_angstrom": {"O14": [5.87, 8.55, 1.17], "O59": [3.98, 6.77, 1.93], "O67": [6.36, 7.67, 4.03], "Zr96": [4.17, 6.85, 4.05], "Zr99": [10.21, 5.36, 0.84], "Zr108": [6.11, 6.7, 2.06], "Ag109": [3.24, 4.6, 11.86]}}]}